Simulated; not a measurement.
{"formula": "MgFeCr4O8", "space_group": "Cm", "property": "effective masses", "method": {"name": "r²SCAN+U without spin–orbit coupling or phonons, as the bare bands' conductivity masses, averaged over each edge's carriers at 300 K", "program": "The DFT code and BoltzTraP2 26.3.1"}, "notes": ["A carrier's mass is the harmonic mean over directions.", "The distance to the next band is the least at one k-point, among the states within 0.1 eV of the edge.", "A density-of-states mass is that of one band with both spins which would hold as many carriers.", "The moments are held in their order, which a real crystal may have lost at 300 K. Another order, even of nearly the same energy, can halve or double a heavy mass.", "These masses can depend strongly on the U, and with the same U two codes differed by a quarter in one of our tests. Real carriers in such a crystal may hop as small polarons, which are left out.", "Coordinates of k are in the reciprocal axes of the conventional cell.", "The remaining notes are on the crystal's structure and ground state.", "In our tests on oxides, the gap in r²SCAN with a U missed measured ones by 0.5 eV on average, and was about as often too wide as too narrow.", "r²SCAN+U can choose the wrong magnetic order, or give one to a crystal that really has none.", "With a U, an order of the d orbitals can distort a crystal far more than it really does."], "caution": "Some of these results are doubtful; see the notes after them.", "values": {"electron_mass_mₑ": 0.98, "electron_masses_by_direction_mₑ": {"at 9° from c": 0.83, "along b": 0.89, "at 9° from the normal to the bc plane": 1.4}, "electron_density_of_states_mass_mₑ": 0.99, "effective_density_of_conduction_states_at_300_K_per_cm3": 2.5e+19, "conduction_bottom_at": "zone-boundary point k = (0.5, 0.5, −0.5)", "distance_to_the_next_conduction_band_of_its_spin_eV": 0.1, "distance_to_the_conduction_bottom_of_the_other_spin_eV": 0.24, "hole_mass_mₑ": 11, "hole_masses_by_direction_mₑ": {"at 13° from c": 8.2, "along b": 8.4, "at 13° from the normal to the bc plane": 47}, "hole_density_of_states_mass_mₑ": 9.6, "effective_density_of_valence_states_at_300_K_per_cm3": 7.4e+20, "valence_top_at": "near k = (0, 0.44, 0.5)", "distance_to_the_next_valence_band_of_its_spin_eV": 0.69, "distance_to_the_valence_top_of_the_other_spin_eV": 0.96}, "structure": {"cell": {"a": 10.237, "b": 5.92, "c": 5.873, "beta": 124.46}, "sites": [["Mg", "2a", 0, 0, 0], ["Fe", "2a", 0.2491, 0, 0.7506], ["Cr", "2a", 0.6253, 0, 0.3752], ["Cr", "2a", 0.6247, 0, 0.8755], ["Cr", "4b", 0.3741, 0.2502, 0.3749], ["O", "2a", 0.3888, 0, 0.1626], ["O", "2a", 0.3892, 0, 0.616], ["O", "2a", 0.8613, 0, 0.1341], ["O", "2a", 0.8624, 0, 0.5922], ["O", "4b", 0.1098, 0.2729, 0.611], ["O", "4b", 0.137, 0.2706, 0.1373]], "relaxed_in": "r²SCAN+U (U = 2.5 eV on Fe and 1 eV on Cr)", "starting_structure": "a calculated one from the Materials Project"}, "ground_state": {"method": "r²SCAN+U", "program": "dft", "energy_above_hull_meV_per_atom": 2, "magnetic_order": "ferrimagnetic", "kind_of_order_is_decided_in_this_method": false}, "notes_on_the_results": {"notes": ["The valence band comes within 0.02 eV of its top at the zone-boundary point k = (0.5, 0.5, −0.5) too.", "The remaining notes are on the crystal's structure and ground state.", "The crystal's structure is within 0.1 Å of space group F-43m.", "The crystal's relaxation began in space group F-43m with 14 atoms in the primitive cell, and didn't keep that symmetry.", "The magnetic order is undecided, since the lowest states are too close to rank with confidence.", "The gap depends on the order: in r²SCAN+U and on the same k-points, another state, with opposed spins and no net moment, has a gap that is 0.25 eV wider.", "The magnetic order is in doubt, since the runs that ranked the orders may have filled the orbitals differently."], "on_the_method": {"known_error": "We have no test on magnets or on bands as narrow as its holes', whose masses depend strongly on the functional and the U, and whose real carriers often hop as small polarons."}}, "run_times": {"this_property": ["r²SCAN+U single point with band energies, 6 runs (14 atoms, 432 k-points, spin-polarised): from 24 s (bands at 1 k-point) to 57 s (bands at 320 k-points) on 16 vCPUs (AMD EPYC), summing to 4.3 min.", "BoltzTraP2, band interpolation and Boltzmann transport (14 atoms, 5 bands, 601 irreducible k-points): 11 s on 4 vCPUs (AMD EPYC).", "Together these used 70 vCPU-minutes."]}}